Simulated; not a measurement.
{"formula": "CoZr6N4", "space_group": "Cmcm", "property": "Bader charges", "method": {"name": "r²SCAN, with Bader's analysis of the density", "program": "our DFT code", "known_error": "In our tests on over 100 crystals, our DFT code's and VASP's mean charges of an element differed by 0.01 e in the median, and by about 0.3 e at most, in perchlorates, where our DFT code's match a calculation with all the electrons."}, "notes": ["Sites are numbered by element in the order of the structure's list, and are given only where an element's atoms differ by 0.05 e or more.", "A Bader charge is not an oxidation state: in a salt it's usually smaller, and in an alloy it also counts how the atoms share the space.", "Our own script averages the atoms' charges, and gives any maximum of the density on a bond between two like atoms of a non-metal or metalloid to those atoms.", "Electrons between the atoms, as in an electride, count as an atom's unless the density has a maximum there.", "The remaining notes are on the crystal's structure and ground state.", "r²SCAN can give a metal moments that are too large, or that the real one lacks, and can choose the wrong order."], "caution": "The crystal's structure or ground state is in some doubt; see the notes after the results.", "values": {"mean_charges_e": {"Co": -2.14, "Zr": 1.66, "N": -1.95}, "charges_of_unlike_sites_e": {"Zr1": 1.93, "Zr2": 1.12, "Zr3": 1.87, "Zr4": 1.58}, "mean_basin_volumes_Å3": {"Co": 22.2, "Zr": 13.3, "N": 12.7}}, "structure": {"cell": {"a": 3.264, "b": 10.962, "c": 17.109}, "sites": [["Co", "4c", 0, 0.1598, 0.25], ["Zr", "4a", 0, 0, 0], ["Zr", "4c", 0, 0.8389, 0.25], ["Zr", "8f", 0, 0.2748, 0.0805], ["Zr", "8f", 0, 0.4583, 0.6552], ["N", "8f", 0, 0.094, 0.6205], ["N", "8f", 0, 0.3627, 0.5394]], "relaxed_in": "r²SCAN", "starting_structure": "a calculated one from the Alexandria database"}, "ground_state": {"method": "r²SCAN", "program": "our DFT code", "energy_above_hull_meV_per_atom": 0, "magnetic_order": "antiferromagnetic", "kind_of_order_is_decided_in_this_method": false}, "notes_on_the_results": {"notes": ["The remaining notes are on the crystal's structure and ground state.", "The magnetic order is undecided, since the lowest states are too close to rank with confidence."]}, "run_times": {"this_property": ["Our DFT code, r²SCAN single point with Bader charges, 2 runs (22 atoms, 384 k-points, spin-polarised): 3.3 to 6.3 min each on 16 vCPUs (AMD EPYC)."]}}